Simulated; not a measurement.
{"formula": "NaCu3TiSe4", "space_group": "P-43m", "property": "effective masses", "method": {"name": "r²SCAN without spin–orbit coupling or phonons, as the bare bands' conductivity masses, averaged over each edge's carriers at 300 K", "program": "The DFT code and BoltzTraP2 26.3.1", "known_error": "In our tests against HSE06 with spin–orbit coupling, r²SCAN's mean masses were 8% off for the electrons of 12 semiconductors and 13% off for the holes of nine, which were mostly too light."}, "notes": ["The distance to the next band is the least at one k-point, among the states within 0.1 eV of the edge.", "The remaining notes are on the crystal's structure and ground state.", "r²SCAN puts Cu's and Ag's filled d levels too high, so such a compound's gap is typically 0.6 to 1.1 eV too narrow, and can close."], "structure": {"cell": {"a": 5.859}, "sites": [["Na", "1a", 0, 0, 0], ["Cu", "3c", 0, 0.5, 0.5], ["Ti", "1b", 0.5, 0.5, 0.5], ["Se", "4e", 0.2661, 0.2661, 0.2661]], "relaxed_in": "r²SCAN", "starting_structure": "a calculated one from the Materials Project"}, "values": {"electron_mass_mₑ": 1.7, "electron_density_of_states_mass_mₑ": 3.9, "effective_density_of_conduction_states_at_300_K_per_cm3": 2e+20, "conduction_bottom_at": "X", "distance_to_the_next_conduction_band_eV": 0.23, "hole_mass_mₑ": 0.88, "hole_density_of_states_mass_mₑ": 2.1, "effective_density_of_valence_states_at_300_K_per_cm3": 7.4e+19, "valence_top_at": "R", "distance_to_the_next_valence_band_eV": 0.0}, "ground_state": {"method": "r²SCAN", "program": "dft", "energy_above_hull_meV_per_atom": 0, "magnetic_order": "none"}, "notes_on_the_results": {"notes": ["Three bands meet at the valence top, to within 5 meV."]}, "run_times": {"this_property": ["r²SCAN single point with band energies, 3 runs (9 atoms, 54 k-points): from 9 s (bands at 19 k-points) to 26 s (bands at 106 k-points) on 4 vCPUs (Intel Xeon), summing to 47 s.", "r²SCAN single point with band energies, 3 runs (9 atoms, 54 k-points): from 10 s to 35 s (both of those: bands at 320 k-points) on 16 vCPUs, summing to 68 s.", "BoltzTraP2, band interpolation and Boltzmann transport (9 atoms, 9 bands, 328 irreducible k-points): 9 s on 4 vCPUs (Intel Xeon).", "Together these used 22 vCPU-minutes."]}}